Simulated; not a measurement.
{"formula": "Ba2MoO5", "space_group": "P1", "property": "elastic stiffness", "method": {"name": "r²SCAN, from the stresses under strains of about 1% with the atoms relaxed, at 0 K", "program": "dft", "known_error": "In our tests of r²SCAN on semiconductors and insulators without moments, the bulk modulus was typically 6% from the measured one (167 crystals), and the shear modulus 4%, mostly too high (57)."}, "notes": ["The constants are the independent ones, in Voigt's notation, with x along a and y in the plane of a and b.", "The first three moduli are a polycrystal's, as Hill's means of Reuss's and Voigt's bounds, and they give the sound speeds and the Debye temperature. The hydrostatic bulk modulus is a single crystal's, in the limit of zero pressure. The minimum conductivity is Cahill's estimate of what vibrations alone would carry in the same solid fully disordered, at high temperature, and isn't the crystal's.", "An elastically stable crystal can still have unstable vibrations.", "The remaining notes are on the crystal's structure and ground state.", "The gap in r²SCAN is typically 20 to 30% too narrow, by our tests."], "caution": "The crystal's structure or ground state is in some doubt; see the notes after the results.", "structure": {"cell": {"a": 4.436, "b": 11.704, "c": 11.982, "alpha": 90, "beta": 90.26, "gamma": 90.21}, "sites": [["Ba", "1a", 0, 0, 0], ["Ba", "1a", 0.0018, 0.0304, 0.3561], ["Ba", "1a", 0.0064, 0.53, 0.2794], ["Ba", "1a", 0.0198, 0.5007, 0.6353], ["Ba", "1a", 0.5083, 0.2306, 0.1346], ["Ba", "1a", 0.5209, 0.7013, 0.8562], ["Ba", "1a", 0.5223, 0.2012, 0.779], ["Ba", "1a", 0.5331, 0.7308, 0.5002], ["Mo", "1a", 0.1089, 0.929, 0.695], ["Mo", "1a", 0.4198, 0.8022, 0.1953], ["Mo", "1a", 0.4245, 0.3026, 0.4403], ["Mo", "1a", 0.9354, 0.4287, 0.9403], ["O", "1a", 0.0115, 0.8873, 0.5569], ["O", "1a", 0.0146, 0.8332, 0.8061], ["O", "1a", 0.0149, 0.1179, 0.1749], ["O", "1a", 0.021, 0.5733, 0.9057], ["O", "1a", 0.0226, 0.0733, 0.7291], ["O", "1a", 0.0281, 0.618, 0.4603], ["O", "1a", 0.0247, 0.8067, 0.1957], ["O", "1a", 0.0287, 0.3331, 0.8292], ["O", "1a", 0.0295, 0.3083, 0.4399], ["O", "1a", 0.0326, 0.3876, 0.0785], ["O", "1a", 0.504, 0.9239, 0.696], ["O", "1a", 0.5073, 0.1579, 0.4064], ["O", "1a", 0.5111, 0.1128, 0.9597], ["O", "1a", 0.508, 0.658, 0.2298], ["O", "1a", 0.5139, 0.8979, 0.3067], ["O", "1a", 0.5174, 0.3976, 0.3284], ["O", "1a", 0.5162, 0.8441, 0.0575], ["O", "1a", 0.5225, 0.6134, 0.6753], ["O", "1a", 0.5251, 0.3447, 0.578], ["O", "1a", 0.5402, 0.4228, 0.9394]], "relaxed_in": "r²SCAN", "starting_structure": "a calculated one from the Alexandria database"}, "values": {"bulk_modulus_GPa": 42.8, "shear_modulus_GPa": 19.4, "young_modulus_GPa": 50.6, "poisson_ratio": 0.3, "elastically_stable": true, "elastic_constants_GPa": {"C11": 63.6, "C12": 37.4, "C13": 27.6, "C22": 58.1, "C23": 35.8, "C33": 62.5, "C44": 23.8, "C55": 17.8, "C66": 36.5, "C14": 0.0, "C15": 0.6, "C16": -0.1, "C24": 0.0, "C25": 0.5, "C26": 0.2, "C34": 0.1, "C35": -0.2, "C36": -2.7, "C45": -1.4, "C46": 0.0, "C56": 0.0}, "density_g_per_cm3": 4.81, "hydrostatic_bulk_modulus_GPa": 42.8, "bulk_modulus_bounds_GPa": [42.8, 42.8], "shear_modulus_bounds_GPa": [17.7, 21.2], "universal_anisotropy_index": 0.99, "bulk_over_shear_modulus": 2.2, "young_moduli_along_x_y_z_GPa": [39.0, 28.5, 39.7], "linear_compressibilities_along_x_y_z_per_TPa": [8.03, 6.73, 8.63], "longitudinal_sound_speed_km_per_s": 3.78, "transverse_sound_speed_km_per_s": 2.01, "mean_sound_speed_km_per_s": 2.25, "debye_temperature_K": 249, "minimum_lattice_thermal_conductivity_W_per_m_K": 0.6}, "ground_state": {"method": "r²SCAN", "program": "dft", "energy_above_hull_meV_per_atom": 77, "magnetic_order": "none"}, "notes_on_the_results": {"notes": ["The remaining notes are on the crystal's structure and ground state.", "The crystal lies 77 meV per atom above another structure of this formula, one built by analogy with a form of Ba₂IrO₅, in space group Pna2_1."]}, "run_times": {"this_property": ["r²SCAN relaxation in a fixed cell for the elastic constants, 13 runs (32 atoms, 32 k-points): from 37 s (3 steps) to 2.2 min (7 steps) on 16 vCPUs (AMD EPYC), summing to 15 min."]}}